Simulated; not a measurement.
{"formula": "LaAg", "space_group": "Pm-3m", "property": "the thermal expansion, the Grüneisen parameter, and the volume and bulk modulus when warm", "method": {"name": "quasi-harmonic phonons, starting from the crystal as relaxed in r²SCAN", "program": "The DFT code; the learned potential PET-MAD; the learned potential PET-OMat", "settings": {"functional": "r2SCAN", "axes": false}, "run_in": "r²SCAN", "in_general": "Phonons at a few wavevectors are calculated with the crystal pulled and pushed, after relaxing it in the chosen functional. Grüneisen's relation gives the expansion, at the volume of 0 K. Further anharmonicity and magnetic disorder are left out. For 50 simple crystals at 300 K, PBEsol and r²SCAN were typically 5–10% off measurement, and one time in ten a quarter off (Adachi, 2009; Corruccini and Gniewek, 1961; others). The DFT code gives the forces and stresses. Our own scripts take the compliance and the phonons by finite differences, and sum over the modes. Learned potentials, on structures that they relaxed, usually guide the choice of wavevectors and swelling."}, "values": {"mean_linear_thermal_expansion_at_300_K_by_r²SCAN_in_10⁻⁶/K": null, "mean_linear_thermal_expansion_from_300_to_1000_K_by_r²SCAN_in_10⁻⁶/K": null, "mean_Grüneisen_parameter_at_300_K_by_r²SCAN": null, "thermal_pressure_coefficient_at_300_K_by_r²SCAN_in_MPa/K": null, "Reuss_bulk_modulus_at_300_K_by_r²SCAN_in_GPa": null, "heat_capacity_at_constant_pressure_at_300_K_by_r²SCAN_in_J/(K·mol_of_atoms)": null, "volume_at_300_K_with_vibrations_by_r²SCAN_in_Å³_per_atom": null, "mean_linear_thermal_expansion_at_300_K_in_the_full_quasi-harmonic_approximation_by_r²SCAN_in_10⁻⁶/K": null, "share_of_the_positive_part_of_the_expansion_at_300_K_that_modes_with_a_negative_Grüneisen_parameter_cancel_by_r²SCAN_in_%": null}, "structure": {"cell": {"a": 3.816}, "sites": [["La", "1a", 0, 0, 0], ["Ag", "1b", 0.5, 0.5, 0.5]], "relaxed_in": "r²SCAN", "starting_structure": "a calculated one from the Materials Project"}, "notes_on_the_results": {"notes": ["Thermal expansion, quasi-harmonic to first order, in the DFT code with r²SCAN. The expansion isn't settled, since near the volume that zero-point motion gives the crystal there is an imaginary mode of 13i cm⁻¹ at M, which has 74% of its kinetic energy on Ag. The energy's curvature along it is −0.073 eV/Å², which here the atoms' finite shifts or the k-points could feign, so whether the crystal is unstable isn't known. Also, in the learned potential PET-MAD, which relaxes the structure in place of DFT, the crystal has an imaginary mode of 17i cm⁻¹ at rest or under a slight strain, and in DFT a frozen phonon at q = (1/2, 1/2, 0) that moves Ag the furthest lowers its energy by only 0.3 meV per atom with nothing relaxed. With little or no gap, the k-points can feign a fall of several meV per atom, and this tool trusts one only from 10, so whether the crystal is unstable isn't known. Here q is in the reciprocal axes of the conventional cell."]}, "run_times": {"this_calculation": ["The learned potential PET-MAD, relaxation, and quasi-harmonic phonons in supercells (2-atom unit cell): 32 s on 4 vCPUs (Intel Xeon).", "The learned potential PET-OMat, relaxation, and quasi-harmonic phonons in supercells (2-atom unit cell): 22 s on 4 vCPUs (Intel Xeon).", "The learned potential PET-MAD, search for soft phonons and shears in small supercells, with nothing relaxed (2-atom unit cell, 13 irreducible q-points): 22 s on 4 vCPUs (Intel Xeon).", "The learned potential PET-OMat, search for soft phonons and shears in small supercells, with nothing relaxed (2-atom unit cell, 13 irreducible q-points): 16 s on 4 vCPUs (Intel Xeon).", "r²SCAN single point, 33 runs: from 4 s (2 atoms, 4,000 k-points) to 96 s (12 atoms, 72 k-points) on 4 vCPUs, summing to 19 min.", "r²SCAN single point, 18 runs (12 atoms): from 13 s (80 k-points) to 29 s (90 k-points) on 16 vCPUs, summing to 6.0 min.", "Together these used 3.0 vCPU-hours."]}}